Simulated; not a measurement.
{"material": "amorphous SiO₂/largely crystalline HfO₂ with an oxide layer of 75% Ti and 25% C", "family": "dipole layers between amorphous silica and largely crystalline hafnia", "design": {"dopant": "Ti", "codopant": "C", "share": 25}, "added_cations_1e14_per_cm2": {"C": 1.81, "Ti": 5.44}, "method": "Learned potentials made this structure. NEP89 quenched the two films, and PET-MAD relaxed them, and then, with every mass set to 25 u, melted the middle of the stack at 5000 K, held it at 3200 K for 4.5 ps, cooled it to 1400 K in 9 ps and then to 100 K, and relaxed it. r²SCAN at 500 eV (PAW, Γ point, dipole correction) then relaxed it for up to 12 steps, towards 0.12 eV/Å. Atoms tagged 0 stayed where the potentials put them, and those tagged 2 moved as one body. The undoped stacks' and crystalline oxides' values were calculated beforehand in the DFT code, with the same PAW files. A threshold shift is the vacuum step of a blank, which is the same stack with a layer of HfO₂, less this stack's. In trials with C alone, no chain of bonds joined the silica to the hafnia in 12 of 16 cells. The shift of such a cell is that of two separate faces with the oxide between them, and not of a bonded gate stack. About half of the carbon was free CO₂.", "check_against_measurements": "This method missed its check: for six elements, differences between mean shifts were 0.32 V off, where 0.25 was allowed and predicting no change gives 0.44. That supports a large change's direction, and not its size. The other quantities are unchecked. No measured shift was compared for C. Measured with Ti alone, in other stacks: about +0.25 V for 1 nm of its oxide (Maeng et al., Applied Physics Letters 96, 082905, 2010).", "limits": "There is no silicon channel, gate metal or fixed charge, and the layer was put at the interface by hand. The potentials have no explicit long-range electrostatics. PET-MAD's energies favour large dipoles more than r²SCAN's do, so it probably exaggerates differences between layers. The slab's free faces can set its gap. The melt's height is fixed by an assumed volume for each oxide, which the added thickness mostly repeats.", "note": "This is one small glass. Its step scatters from glass to glass by 0.6 to 1.2 V, depending on the layer, so only the mean of many is a prediction. A state's shares are as the DFT code divides it among the atoms, and another division would give other shares.", "zero_of_the_shifts": "The blank only adds HfO₂ to HfO₂, which should shift nothing, yet its vacuum step lies 0.26 ± 0.05 V from that of the stack with no layer, for an unknown cause. So the zero of these shifts is unsure by about that much, and those from the blank were mostly more negative than the measured ones. This layer's mean shift is negative from the blank and positive from the stack with no layer, so the calculation doesn't show which way it moves a threshold.", "threshold_shift_of_all_cells_V": {"mean": -0.143, "standard_error": 0.059, "cells": 124, "mean_from_the_stack_with_no_layer": 0.131}, "r2SCAN": {"vacuum_step_hafnia_less_silica_eV": 0.302, "slab_gap_eV": 2.357, "highest_filled_state_shares": {"O": 0.95, "Si": 0.0, "Hf": 0.05, "Ti": 0.0, "C": 0.0}, "lowest_empty_state_shares": {"O": 0.2, "Si": 0.01, "Hf": 0.01, "Ti": 0.78, "C": 0.0}, "threshold_shift_V": -1.27, "largest_force_left_eV_per_angstrom": 0.708, "dopants": {"C": {"effective_coordination_number": 2.69, "oxygen_bond_angstrom": 1.268, "share_of_its_oxygens_on_Si": 0.0, "share_of_its_oxygens_on_Hf": 0.67}, "Ti": {"effective_coordination_number": 4.02, "oxygen_bond_angstrom": 1.844, "share_of_its_oxygens_on_Si": 0.19, "share_of_its_oxygens_on_Hf": 0.62}}, "Si_O_Si_bridges": 46, "oxygens_on_one_Si": 4, "O_O_bonds": 0}, "structure_from_the_learned_potentials": {"cell_angstrom": [10.5, 10.5, 29.0], "elements": "O O O Si O O Si O O Si Si Si O O Si Si O Si O Si O Si Si Si O O Si O Si O O O Si Si O O Si O O Si O O Si O O O O O O O O O O Si O Si Si O O Si O O O O O O O O Si O O O O Hf Hf O O O O O O O O Hf Hf O O Hf O O O Hf O O O O Hf Hf O O O O Hf O Hf O O O Hf O Hf Hf O O O O O Hf Hf Hf O O O Hf Hf O O Hf O Hf O O O Hf O Hf O O O O Hf O Hf O O O Ti O Ti O C Ti O Ti O O Ti Ti O O O C O O O O O O", "tags": "011011110011110001000010000011011101011110111101000011001110011110001010212112212221211212111111112222111222212212111221122122111222221121122211111111111111111111111111", "positions_angstrom": [[9.99, 1.163, 5.214], [6.774, 1.353, 10.721], [3.968, 7.224, 16.028], [6.334, 0.602, 7.004], [10.216, 8.282, 9.16], [7.852, 5.565, 12.451], [8.806, 4.269, 12.942], [0.461, 9.383, 11.265], [8.33, 4.993, 7.706], [7.31, 4.896, 8.97], [0.02, 1.727, 9.104], [4.231, 8.552, 9.68], [8.318, 9.638, 10.492], [0.37, 2.808, 10.24], [10.016, 8.405, 7.594], [2.273, 7.023, 6.824], [2.165, 5.665, 5.926], [7.698, 6.797, 11.35], [5.89, 4.426, 8.29], [10.462, 2.546, 6.003], [2.137, 4.033, 7.995], [7.879, 7.685, 5.78], [3.916, 3.434, 10.936], [8.198, 4.75, 6.09], [9.816, 9.944, 7.094], [5.176, 10.099, 6.452], [4.969, 8.501, 6.674], [7.59, 0.715, 5.985], [6.898, 2.902, 11.216], [7.286, 6.251, 9.874], [8.616, 7.689, 7.218], [5.432, 3.543, 11.596], [0.975, 3.922, 11.228], [9.647, 8.722, 10.597], [2.608, 6.528, 8.349], [7.654, 3.735, 10.039], [9.007, 10.452, 5.769], [2.458, 3.401, 11.717], [3.771, 4.681, 9.924], [7.725, 0.443, 9.745], [2.678, 0.107, 11.451], [3.49, 7.952, 6.229], [5.071, 7.586, 12.374], [9.186, 7.407, 11.387], [9.006, 1.321, 9.404], [4.034, 1.979, 10.192], [8.546, 9.016, 5.017], [10.335, 4.238, 12.378], [6.987, 0.029, 8.369], [0.841, 7.789, 6.873], [8.214, 6.169, 5.247], [1.482, 3.083, 5.642], [4.364, 7.439, 10.877], [4.219, 0.64, 11.076], [6.249, 7.796, 5.936], [5.566, 3.624, 6.891], [2.426, 5.146, 9.149], [6.636, 7.874, 11.907], [1.078, 0.507, 9.282], [2.477, 4.132, 6.41], [10.492, 2.224, 7.586], [7.939, 2.979, 12.463], [4.915, 9.938, 10.25], [2.639, 8.933, 9.505], [5.375, 6.329, 13.384], [5.664, 2.043, 7.204], [4.088, 3.887, 6.263], [4.992, 8.235, 8.263], [1.677, 9.949, 10.343], [6.736, 4.058, 5.843], [1.244, 5.223, 10.27], [9.41, 3.754, 5.66], [3.687, 0.382, 21.969], [9.145, 0.363, 19.706], [2.274, 5.639, 22.454], [0.436, 0.348, 18.391], [5.284, 0.645, 19.092], [8.895, 2.14, 23.934], [8.897, 9.136, 23.935], [7.677, 5.654, 20.344], [1.159, 0.389, 22.169], [6.41, 3.89, 22.169], [0.837, 9.14, 23.981], [7.878, 8.979, 16.258], [10.191, 0.388, 23.561], [5.662, 3.602, 19.82], [2.727, 5.624, 20.402], [2.275, 9.138, 22.454], [4.491, 3.065, 17.761], [8.896, 5.64, 23.936], [1.977, 9.39, 16.579], [6.293, 2.216, 18.573], [7.732, 9.259, 20.332], [7.571, 7.459, 14.984], [5.829, 9.135, 16.87], [4.179, 8.69, 13.183], [3.682, 7.354, 19.847], [6.167, 9.423, 18.871], [8.938, 7.383, 21.977], [3.645, 9.136, 23.927], [8.939, 0.384, 21.978], [0.837, 2.14, 23.982], [1.421, 9.046, 18.604], [8.069, 2.139, 15.338], [8.666, 3.927, 19.866], [6.411, 0.391, 22.169], [3.686, 3.886, 21.971], [1.158, 3.889, 22.166], [4.939, 7.389, 23.556], [4.093, 0.114, 15.324], [7.527, 9.14, 22.462], [2.273, 2.14, 22.454], [10.126, 8.834, 19.596], [6.085, 2.139, 23.982], [7.722, 2.063, 20.246], [9.696, 9.68, 15.966], [7.914, 7.953, 18.01], [4.938, 0.388, 23.554], [10.191, 3.888, 23.56], [1.307, 2.223, 18.586], [10.125, 2.432, 19.651], [1.16, 7.388, 22.168], [6.412, 7.39, 22.171], [3.749, 3.972, 19.711], [4.939, 3.888, 23.555], [6.085, 5.638, 23.983], [7.84, 0.29, 18.206], [0.777, 0.36, 15.901], [5.536, 7.851, 19.851], [7.525, 2.14, 22.461], [3.644, 2.137, 23.925], [3.646, 5.64, 23.926], [0.838, 5.638, 23.981], [10.191, 7.388, 23.56], [1.721, 0.282, 14.146], [8.669, 7.398, 19.788], [3.688, 7.384, 21.97], [2.336, 1.539, 16.89], [2.358, 8.894, 20.333], [8.936, 3.887, 21.978], [7.526, 5.64, 22.463], [6.085, 9.141, 23.982], [4.008, 2.149, 16.076], [2.566, 2.307, 20.1], [4.284, 5.768, 18.437], [1.861, 4.146, 18.314], [0.725, 5.532, 18.06], [2.708, 5.068, 13.804], [3.436, 10.348, 13.605], [10.415, 2.306, 16.525], [7.142, 1.328, 15.577], [3.946, 8.97, 16.527], [7.151, 0.145, 15.148], [6.883, 5.94, 14.431], [8.077, 3.496, 17.888], [6.057, 5.228, 15.88], [9.136, 3.547, 16.324], [4.436, 5.616, 16.671], [10.151, 5.046, 16.676], [8.563, 4.544, 14.53], [3.236, 4.34, 15.887], [3.14, 4.209, 14.508], [1.572, 7.104, 18.158], [4.643, 0.876, 12.621], [9.954, 5.622, 19.373], [6.123, 1.768, 16.32], [3.61, 3.008, 14.224], [3.702, 8.874, 18.3]]}, "structure_after_r2SCAN": {"cell_angstrom": [10.5, 10.5, 29.0], "elements": "O O O Si O O Si O O Si Si Si O O Si Si O Si O Si O Si Si Si O O Si O Si O O O Si Si O O Si O O Si O O Si O O O O O O O O O O Si O Si Si O O Si O O O O O O O O Si O O O O Hf Hf O O O O O O O O Hf Hf O O Hf O O O Hf O O O O Hf Hf O O O O Hf O Hf O O O Hf O Hf Hf O O O O O Hf Hf Hf O O O Hf Hf O O Hf O Hf O O O Hf O Hf O O O O Hf O Hf O O O Ti O Ti O C Ti O Ti O O Ti Ti O O O C O O O O O O", "tags": "011011110011110001000010000011011101011110111101000011001110011110001010212112212221211212111111112222111222212212111221122122111222221121122211111111111111111111111111", "positions_angstrom": [[9.99, 1.163, 5.214], [6.803, 1.33, 10.698], [4.027, 6.937, 15.869], [6.334, 0.602, 7.004], [10.227, 8.269, 9.153], [7.942, 5.5, 12.39], [8.886, 4.21, 12.901], [0.467, 9.409, 11.241], [8.33, 4.993, 7.706], [7.31, 4.896, 8.97], [0.072, 1.697, 9.096], [4.258, 8.51, 9.698], [8.317, 9.598, 10.468], [0.488, 2.759, 10.224], [10.016, 8.405, 7.594], [2.273, 7.023, 6.824], [2.165, 5.665, 5.926], [7.759, 6.762, 11.348], [5.89, 4.426, 8.29], [10.462, 2.546, 6.003], [2.137, 4.033, 7.995], [7.879, 7.685, 5.78], [3.985, 3.414, 10.894], [8.198, 4.75, 6.09], [9.816, 9.944, 7.094], [5.176, 10.099, 6.452], [4.969, 8.501, 6.674], [7.59, 0.715, 5.985], [6.948, 2.876, 11.187], [7.321, 6.247, 9.866], [8.616, 7.689, 7.218], [5.485, 3.521, 11.574], [1.059, 3.886, 11.222], [9.666, 8.716, 10.592], [2.608, 6.528, 8.349], [7.674, 3.709, 9.994], [9.007, 10.452, 5.769], [2.56, 3.424, 11.715], [3.817, 4.653, 9.873], [7.757, 0.422, 9.735], [2.7, 0.116, 11.423], [3.49, 7.952, 6.229], [5.141, 7.445, 12.344], [9.238, 7.393, 11.382], [9.064, 1.281, 9.428], [4.089, 1.947, 10.182], [8.546, 9.016, 5.017], [10.405, 4.18, 12.339], [6.987, 0.029, 8.369], [0.841, 7.789, 6.873], [8.214, 6.169, 5.247], [1.482, 3.083, 5.642], [4.447, 7.346, 10.83], [4.256, 0.61, 11.082], [6.249, 7.796, 5.936], [5.566, 3.624, 6.891], [2.456, 5.139, 9.144], [6.694, 7.821, 11.92], [1.127, 0.467, 9.225], [2.477, 4.132, 6.41], [10.492, 2.224, 7.586], [8.018, 2.934, 12.396], [4.934, 9.893, 10.261], [2.659, 8.874, 9.547], [5.444, 6.168, 13.314], [5.664, 2.043, 7.204], [4.088, 3.887, 6.263], [4.992, 8.235, 8.263], [1.706, 9.936, 10.329], [6.736, 4.058, 5.843], [1.29, 5.202, 10.273], [9.41, 3.754, 5.66], [3.903, -0.086, 21.907], [9.27, -0.096, 19.646], [2.49, 5.171, 22.392], [0.57, -0.067, 18.445], [5.53, 0.113, 19.232], [9.111, 1.672, 23.871], [9.113, 8.668, 23.873], [7.829, 5.214, 20.295], [1.375, -0.078, 22.106], [6.626, 3.423, 22.107], [1.054, 8.672, 23.918], [8.032, 8.763, 16.313], [10.407, -0.079, 23.499], [5.993, 3.227, 19.662], [2.93, 5.139, 20.327], [2.492, 8.671, 22.392], [4.463, 2.323, 17.969], [9.112, 5.173, 23.874], [2.156, 9.08, 16.609], [6.446, 1.656, 18.539], [7.875, 8.8, 20.257], [7.667, 7.34, 14.884], [5.938, 8.848, 16.77], [4.224, 8.54, 13.122], [3.827, 6.872, 19.79], [6.262, 8.864, 18.824], [9.155, 6.916, 21.914], [3.861, 8.669, 23.865], [9.155, -0.084, 21.916], [1.053, 1.672, 23.92], [1.538, 8.586, 18.56], [7.803, 2.154, 15.111], [8.722, 3.471, 19.774], [6.627, -0.076, 22.106], [3.902, 3.418, 21.909], [1.374, 3.421, 22.104], [5.155, 6.921, 23.494], [4.162, -0.156, 15.295], [7.743, 8.672, 22.399], [2.49, 1.672, 22.391], [10.251, 8.331, 19.476], [6.301, 1.671, 23.92], [7.896, 1.537, 20.158], [9.914, 9.186, 16.01], [7.979, 7.539, 17.944], [5.154, -0.08, 23.492], [10.407, 3.42, 23.498], [1.499, 1.778, 18.71], [10.257, 2.062, 19.583], [1.376, 6.92, 22.106], [6.628, 6.923, 22.108], [4.02, 3.506, 19.695], [5.155, 3.421, 23.493], [6.302, 5.171, 23.921], [8.001, -0.21, 18.071], [0.864, -0.015, 15.832], [5.713, 7.258, 19.775], [7.742, 1.672, 22.398], [3.86, 1.669, 23.862], [3.862, 5.172, 23.863], [1.055, 5.17, 23.918], [10.407, 6.92, 23.498], [1.75, -0.172, 14.062], [8.784, 6.933, 19.72], [3.904, 6.917, 21.907], [2.285, 1.209, 16.855], [2.521, 8.427, 20.25], [9.152, 3.42, 21.916], [7.742, 5.172, 22.4], [6.301, 8.673, 23.92], [4.022, 1.758, 16.152], [2.769, 1.861, 20.164], [4.452, 5.286, 18.325], [2.009, 3.68, 18.3], [0.876, 5.061, 18.005], [2.291, 4.545, 14.146], [3.498, 10.173, 13.582], [10.281, 1.778, 16.125], [7.178, 1.144, 15.504], [4.066, 8.645, 16.482], [7.453, -0.025, 15.157], [7.003, 5.818, 14.387], [8.227, 3.01, 17.788], [6.283, 5.119, 15.887], [9.186, 3.17, 16.181], [4.61, 5.398, 16.566], [10.356, 4.531, 16.599], [8.649, 4.467, 14.476], [3.665, 3.888, 15.87], [2.956, 3.683, 14.649], [1.756, 6.643, 18.093], [4.702, 0.78, 12.618], [10.052, 5.162, 19.256], [6.164, 1.386, 16.344], [3.156, 2.438, 14.326], [3.944, 8.415, 18.255]]}, "run_times": ["melt and quench of 2 cells with the learned potential PET-MAD, 64 runs (168 atoms): 2,254 to 6,858 s each on 4 vCPUs (AMD EPYC, Intel Xeon).", "r²SCAN relaxation, 124 runs (168 atoms): 97 to 1,110 s each on 16 vCPUs (AMD EPYC, Intel Xeon).", "HSE06 single point, 4 runs (168 atoms): 434 to 783 s each on 16 vCPUs (AMD EPYC, Intel Xeon)."]}